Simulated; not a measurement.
{"material": "amorphous SiO₂/largely crystalline HfO₂ with an oxide layer of 75% Sc and 25% C", "family": "dipole layers between amorphous silica and largely crystalline hafnia", "design": {"dopant": "Sc", "codopant": "C", "share": 25}, "added_cations_1e14_per_cm2": {"C": 1.81, "Sc": 5.44}, "method": "Learned potentials made this structure. NEP89 quenched the two films, and PET-MAD relaxed them, and then, with every mass set to 25 u, melted the middle of the stack at 5000 K, held it at 3200 K for 4.5 ps, cooled it to 1400 K in 9 ps and then to 100 K, and relaxed it. r²SCAN at 500 eV (PAW, Γ point, dipole correction) then relaxed it for up to 12 steps, towards 0.12 eV/Å. Atoms tagged 0 stayed where the potentials put them, and those tagged 2 moved as one body. The undoped stacks' and crystalline oxides' values were calculated beforehand in the DFT code, with the same PAW files. A threshold shift is the vacuum step of a blank, which is the same stack with a layer of HfO₂, less this stack's. In trials with C alone, no chain of bonds joined the silica to the hafnia in 12 of 16 cells. The shift of such a cell is that of two separate faces with the oxide between them, and not of a bonded gate stack. About half of the carbon was free CO₂.", "check_against_measurements": "This method missed its check: for six elements, differences between mean shifts were 0.32 V off, where 0.25 was allowed and predicting no change gives 0.44. That supports a large change's direction, and not its size. The other quantities are unchecked. No measured shift was compared for C. Measured with Sc alone, in other stacks: −0.05 V for a whole film of its oxide, with fixed charge taken out (Adachi et al., ECS Transactions 11(4), 157, 2007).", "limits": "There is no silicon channel, gate metal or fixed charge, and the layer was put at the interface by hand. The potentials have no explicit long-range electrostatics. PET-MAD's energies favour large dipoles more than r²SCAN's do, so it probably exaggerates differences between layers. The slab's free faces can set its gap. The melt's height is fixed by an assumed volume for each oxide, which the added thickness mostly repeats.", "note": "This is one small glass. Its step scatters from glass to glass by 0.6 to 1.2 V, depending on the layer, so only the mean of many is a prediction. A state's shares are as the DFT code divides it among the atoms, and another division would give other shares.", "zero_of_the_shifts": "The blank only adds HfO₂ to HfO₂, which should shift nothing, yet its vacuum step lies 0.26 ± 0.05 V from that of the stack with no layer, for an unknown cause. So the zero of these shifts is unsure by about that much, and those from the blank were mostly more negative than the measured ones. This layer's mean shift is negative from the blank and positive from the stack with no layer, so the calculation doesn't show which way it moves a threshold.", "threshold_shift_of_all_cells_V": {"mean": -0.112, "standard_error": 0.085, "cells": 128, "mean_from_the_stack_with_no_layer": 0.152}, "r2SCAN": {"vacuum_step_hafnia_less_silica_eV": -0.808, "slab_gap_eV": 4.196, "highest_filled_state_shares": {"Si": 0.0, "O": 0.95, "Hf": 0.03, "C": 0.01, "Sc": 0.0}, "lowest_empty_state_shares": {"Si": 0.0, "O": 0.39, "Hf": 0.6, "C": 0.01, "Sc": 0.01}, "threshold_shift_V": -1.024, "largest_force_left_eV_per_angstrom": 0.107, "dopants": {"C": {"effective_coordination_number": 2.94, "oxygen_bond_angstrom": 1.279, "share_of_its_oxygens_on_Si": 0.17, "share_of_its_oxygens_on_Hf": 0.5}, "Sc": {"effective_coordination_number": 4.69, "oxygen_bond_angstrom": 2.047, "share_of_its_oxygens_on_Si": 0.36, "share_of_its_oxygens_on_Hf": 0.68}}, "Si_O_Si_bridges": 42, "oxygens_on_one_Si": 12, "O_O_bonds": 0}, "structure_from_the_learned_potentials": {"cell_angstrom": [10.5, 10.5, 29.0], "elements": "Si O O O O Si O Si O O O O O O O O Si O O O O Si Si O Si Si Si Si O O O O O O O O O Si O O O Si Si O O O Si O Si Si Si Si O O Si O O O O O O O Si Si O O Si Si O Si O O Hf O O O Hf O O Hf O Hf Hf Hf O O O Hf Hf Hf O O O O O O O O O O O Hf O Hf Hf O O O Hf Hf O Hf O Hf O O O O O Hf Hf O O O O O Hf O O O O Hf Hf O Hf O O O O O O O Hf Hf C O O Sc O Sc Sc O O O O O O O O Sc Sc O O Sc C", "tags": "111110011001101000000000011101110111111111001001100110110110101100000001212111111121211212121212122122221121111111212222212221112212211122221222111111111111111111111", "positions_angstrom": [[1.339, 9.555, 11.457], [6.616, 4.574, 11.601], [8.364, 0.988, 13.346], [1.681, 8.193, 10.623], [4.211, 0.23, 10.434], [8.188, 0.898, 6.824], [1.486, 5.811, 5.176], [4.712, 0.874, 11.871], [5.598, 2.208, 11.626], [5.612, 6.841, 7.172], [10.018, 4.666, 8.435], [8.23, 3.446, 9.849], [7.987, 5.67, 13.661], [2.063, 1.444, 7.796], [8.695, 8.776, 10.448], [3.98, 1.221, 5.847], [5.26, 0.381, 6.418], [0.76, 6.857, 7.491], [5.217, 0.581, 8.018], [10.128, 4.132, 5.928], [8.543, 2.496, 7.151], [6.962, 6.324, 7.971], [1.515, 7.2, 6.085], [6.756, 0.891, 6.012], [4.861, 9.972, 9.126], [1.341, 6.699, 11.099], [9.105, 2.096, 10.253], [9.569, 2.055, 13.155], [9.312, 0.175, 5.85], [2.353, 9.494, 12.754], [6.599, 7.43, 15.004], [2.166, 4.158, 14.047], [3.102, 7.544, 6.298], [10.383, 6.909, 11.803], [5.596, 10.227, 12.655], [10.452, 9.671, 12.339], [6.274, 9.39, 9.768], [3.138, 5.206, 13.24], [1.436, 0.115, 10.19], [10.228, 1.678, 9.13], [6.458, 5.4, 9.189], [7.838, 4.227, 14.317], [1.259, 4.335, 5.889], [4.125, 8.691, 8.433], [1.423, 5.719, 9.818], [7.865, 5.227, 7.105], [2.407, 1.551, 6.165], [8.384, 6.105, 10.638], [7.967, 7.198, 14.206], [0.943, 5.465, 8.312], [9.067, 4.085, 7.184], [7.749, 9.15, 9.122], [0.477, 1.506, 13.776], [0.387, 9.993, 7.715], [8.908, 7.41, 11.395], [2.362, 6.113, 12.174], [1.448, 0.438, 5.469], [8.095, 0.895, 10.608], [6.458, 3.502, 13.872], [7.754, 7.709, 8.403], [9.884, 2.487, 11.629], [8.077, 10.421, 8.17], [7.479, 4.811, 10.301], [5.677, 3.608, 12.438], [0.643, 8.482, 5.532], [5.111, 9.277, 6.093], [0.287, 9.986, 6.091], [4.492, 8.036, 6.976], [2.027, 2.975, 5.432], [0.948, 0.635, 8.716], [1.867, 4.512, 7.392], [4.228, 4.277, 12.492], [8.553, 9.586, 22.286], [7.883, 4.517, 15.954], [4.672, 9.579, 23.772], [5.602, 3.784, 17.664], [2.416, 9.634, 17.248], [4.44, 3.265, 15.839], [1.201, 8.104, 18.41], [2.942, 4.778, 16.003], [3.656, 8.241, 18.126], [10.163, 7.595, 19.722], [0.718, 0.825, 23.383], [5.328, 7.733, 16.542], [7.438, 0.837, 22.003], [2.982, 4.247, 18.247], [0.572, 2.766, 19.271], [5.97, 0.832, 23.396], [9.849, 4.344, 19.709], [3.31, 6.07, 22.292], [1.885, 2.892, 16.31], [1.863, 9.572, 23.81], [4.072, 9.086, 15.797], [4.672, 6.074, 23.774], [3.851, 6.094, 20.021], [1.865, 6.07, 23.811], [6.158, 9.799, 19.706], [7.118, 6.086, 23.824], [1.868, 2.571, 23.81], [5.837, 2.479, 19.848], [4.722, 4.33, 21.808], [0.72, 7.823, 23.387], [4.718, 0.827, 21.811], [0.72, 4.323, 23.386], [4.803, 0.795, 19.719], [8.478, 0.518, 18.163], [4.675, 2.582, 23.765], [8.824, 6.096, 20.2], [9.856, 0.979, 19.507], [2.531, 6.437, 18.442], [9.475, 10.374, 15.498], [0.46, 9.951, 14.397], [6.237, 7.553, 18.362], [2.167, 2.27, 18.183], [9.965, 0.837, 21.799], [3.578, 9.664, 20.273], [9.97, 7.831, 21.803], [4.723, 7.822, 21.814], [9.923, 9.586, 23.757], [5.969, 4.332, 23.398], [8.556, 6.086, 22.292], [4.127, 6.124, 16.997], [7.44, 7.834, 22.006], [7.118, 2.584, 23.818], [7.115, 9.584, 23.816], [9.354, 7.531, 14.931], [4.641, 4.013, 19.545], [9.145, 9.494, 20.095], [2.192, 0.822, 21.995], [9.924, 6.08, 23.765], [2.27, 0.302, 15.258], [8.554, 2.587, 22.288], [3.308, 9.573, 22.293], [1.028, 0.452, 18.27], [7.604, 9.126, 18.446], [1.22, 8.681, 15.833], [9.967, 4.334, 21.802], [2.196, 7.821, 22.002], [7.44, 4.339, 22.008], [2.192, 4.322, 21.997], [3.33, 2.508, 20.078], [9.926, 2.582, 23.759], [5.971, 7.83, 23.401], [3.308, 2.574, 22.288], [5.431, 3.013, 16.641], [8.914, 2.666, 16.7], [9.107, 7.772, 18.017], [3.793, 9.914, 14.032], [9.075, 4.597, 17.79], [7.89, 0.776, 16.249], [2.252, 2.162, 14.439], [1.398, 5.892, 16.742], [8.032, 7.995, 12.693], [6.795, 9.588, 16.712], [8.784, 2.616, 20.178], [3.709, 6.02, 14.49], [0.836, 5.839, 19.587], [6.192, 2.032, 16.399], [3.625, 1.291, 13.034], [4.85, 8.132, 19.793], [7.668, 10.198, 12.068], [9.151, 3.381, 13.978], [3.627, 0.796, 17.972], [10.477, 7.341, 16.547], [8.647, 3.865, 16.838]]}, "structure_after_r2SCAN": {"cell_angstrom": [10.5, 10.5, 29.0], "elements": "Si O O O O Si O Si O O O O O O O O Si O O O O Si Si O Si Si Si Si O O O O O O O O O Si O O O Si Si O O O Si O Si Si Si Si O O Si O O O O O O O Si Si O O Si Si O Si O O Hf O O O Hf O O Hf O Hf Hf Hf O O O Hf Hf Hf O O O O O O O O O O O Hf O Hf Hf O O O Hf Hf O Hf O Hf O O O O O Hf Hf O O O O O Hf O O O O Hf Hf O Hf O O O O O O O Hf Hf C O O Sc O Sc Sc O O O O O O O O Sc Sc O O Sc C", "tags": "111110011001101000000000011101110111111111001001100110110110101100000001212111111121211212121212122122221121111111212222212221112212211122221222111111111111111111111", "positions_angstrom": [[1.425, 9.533, 11.416], [6.781, 4.604, 11.61], [8.532, 0.948, 13.377], [1.807, 8.175, 10.589], [4.27, 0.251, 10.441], [8.188, 0.898, 6.824], [1.486, 5.811, 5.176], [4.883, 0.872, 11.844], [5.796, 2.186, 11.613], [5.612, 6.841, 7.172], [10.018, 4.666, 8.435], [8.273, 3.418, 9.823], [8.285, 5.625, 13.6], [2.063, 1.444, 7.796], [8.755, 8.768, 10.402], [3.98, 1.221, 5.847], [5.26, 0.381, 6.418], [0.76, 6.857, 7.491], [5.217, 0.581, 8.018], [10.128, 4.132, 5.928], [8.543, 2.496, 7.151], [6.962, 6.324, 7.971], [1.515, 7.2, 6.085], [6.756, 0.891, 6.012], [4.861, 9.972, 9.126], [1.459, 6.682, 11.069], [9.142, 2.075, 10.246], [9.75, 1.992, 13.125], [9.312, 0.175, 5.85], [2.452, 9.498, 12.7], [6.891, 7.365, 14.954], [2.384, 4.107, 13.981], [3.102, 7.544, 6.298], [10.498, 6.893, 11.752], [5.755, 10.196, 12.595], [10.535, 9.617, 12.286], [6.28, 9.374, 9.739], [3.317, 5.16, 13.148], [1.478, 0.104, 10.161], [10.236, 1.671, 9.097], [6.5, 5.397, 9.202], [8.082, 4.193, 14.266], [1.259, 4.335, 5.889], [4.125, 8.691, 8.433], [1.485, 5.7, 9.792], [7.865, 5.227, 7.105], [2.407, 1.551, 6.165], [8.518, 6.098, 10.541], [8.246, 7.149, 14.143], [0.943, 5.465, 8.312], [9.067, 4.085, 7.184], [7.759, 9.149, 9.117], [0.668, 1.419, 13.679], [0.387, 9.993, 7.715], [9.028, 7.394, 11.323], [2.494, 6.076, 12.12], [1.448, 0.438, 5.469], [8.163, 0.858, 10.618], [6.678, 3.503, 13.832], [7.754, 7.709, 8.403], [9.973, 2.446, 11.588], [8.077, 10.421, 8.17], [7.577, 4.815, 10.269], [5.863, 3.594, 12.414], [0.643, 8.482, 5.532], [5.111, 9.277, 6.093], [0.287, 9.986, 6.091], [4.492, 8.036, 6.976], [2.027, 2.975, 5.432], [0.948, 0.635, 8.716], [1.867, 4.512, 7.392], [4.392, 4.221, 12.389], [8.96, 9.508, 22.172], [8.174, 4.48, 15.899], [5.08, 9.501, 23.658], [5.948, 3.758, 17.533], [2.727, 9.559, 17.154], [4.742, 3.202, 15.747], [1.56, 8.031, 18.305], [3.262, 4.717, 15.903], [4.021, 8.183, 18.015], [10.524, 7.52, 19.608], [1.126, 0.747, 23.269], [5.626, 7.704, 16.478], [7.845, 0.759, 21.888], [3.347, 4.176, 18.143], [0.944, 2.692, 19.175], [6.377, 0.754, 23.282], [10.229, 4.271, 19.594], [3.718, 5.992, 22.178], [2.192, 2.84, 16.241], [2.271, 9.494, 23.696], [4.356, 9.044, 15.687], [5.08, 5.996, 23.659], [4.23, 6.029, 19.911], [2.272, 5.992, 23.696], [6.525, 9.728, 19.6], [7.525, 6.008, 23.71], [2.275, 2.493, 23.695], [6.203, 2.402, 19.692], [5.13, 4.252, 21.694], [1.128, 7.745, 23.273], [5.126, 0.749, 21.697], [1.127, 4.244, 23.272], [5.168, 0.716, 19.601], [8.816, 0.465, 18.08], [5.083, 2.504, 23.651], [9.199, 6.02, 20.084], [10.215, 0.908, 19.4], [2.894, 6.367, 18.345], [9.771, 10.335, 15.483], [0.683, 9.853, 14.339], [6.601, 7.482, 18.254], [2.534, 2.199, 18.096], [10.373, 0.759, 21.685], [3.947, 9.586, 20.157], [10.377, 7.753, 21.689], [5.13, 7.744, 21.7], [10.33, 9.508, 23.643], [6.376, 4.254, 23.284], [8.963, 6.008, 22.177], [4.461, 6.065, 16.87], [7.848, 7.756, 21.892], [7.526, 2.505, 23.704], [7.522, 9.506, 23.701], [9.649, 7.532, 14.814], [5.023, 3.946, 19.424], [9.51, 9.411, 19.984], [2.599, 0.744, 21.881], [10.331, 6.002, 23.65], [2.492, 0.243, 15.19], [8.961, 2.509, 22.173], [3.716, 9.495, 22.179], [1.369, 0.382, 18.173], [7.962, 9.061, 18.331], [1.525, 8.583, 15.724], [10.374, 4.256, 21.688], [2.603, 7.743, 21.888], [7.848, 4.261, 21.893], [2.599, 4.244, 21.882], [3.715, 2.43, 19.958], [10.333, 2.504, 23.645], [6.379, 7.752, 23.286], [3.716, 2.496, 22.174], [5.752, 2.976, 16.524], [9.236, 2.631, 16.61], [9.468, 7.71, 17.903], [3.964, 9.865, 13.957], [9.481, 4.578, 17.657], [8.187, 0.746, 16.187], [2.42, 2.107, 14.384], [1.742, 5.826, 16.658], [8.188, 7.95, 12.645], [7.1, 9.556, 16.632], [9.159, 2.553, 20.062], [3.959, 5.968, 14.363], [1.208, 5.765, 19.482], [6.513, 1.998, 16.281], [3.809, 1.266, 13.009], [5.228, 8.053, 19.688], [7.842, 10.153, 12.098], [9.386, 3.334, 13.938], [3.967, 0.707, 17.861], [10.798, 7.231, 16.434], [8.986, 3.834, 16.742]]}, "run_times": ["melt and quench of 2 cells with the learned potential PET-MAD, 64 runs (165 atoms): 2,082 to 5,912 s each on 4 vCPUs (AMD EPYC, Intel Xeon).", "r²SCAN relaxation, 128 runs (165 atoms): 123 to 1,053 s each on 16 vCPUs (AMD EPYC, Intel Xeon).", "HSE06 single point, 4 runs (165 atoms): 531 to 640 s each on 16 vCPUs (AMD EPYC, Intel Xeon)."]}